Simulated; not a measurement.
{"material": "amorphous SiO₂/largely crystalline HfO₂ with an oxide layer of 75% Nb and 25% B", "family": "dipole layers between amorphous silica and largely crystalline hafnia", "design": {"dopant": "Nb", "codopant": "B", "share": 25}, "added_cations_1e14_per_cm2": {"B": 1.81, "Nb": 5.44}, "method": "Learned potentials made this structure. NEP89 quenched the two films, and PET-MAD relaxed them, and then, with every mass set to 25 u, melted the middle of the stack at 5000 K, held it at 3200 K for 4.5 ps, cooled it to 1400 K in 9 ps and then to 100 K, and relaxed it. r²SCAN at 500 eV (PAW, Γ point, dipole correction) then relaxed it for up to 12 steps, towards 0.12 eV/Å. Atoms tagged 0 stayed where the potentials put them, and those tagged 2 moved as one body. The undoped stacks' and crystalline oxides' values were calculated beforehand in the DFT code, with the same PAW files. A threshold shift is the vacuum step of a blank, which is the same stack with a layer of HfO₂, less this stack's.", "check_against_measurements": "This method missed its check: for six elements, differences between mean shifts were 0.32 V off, where 0.25 was allowed and predicting no change gives 0.44. That supports a large change's direction, and not its size. The other quantities are unchecked. No measured shift was compared for B. No measured shift was compared for Nb.", "limits": "There is no silicon channel, gate metal or fixed charge, and the layer was put at the interface by hand. The potentials have no explicit long-range electrostatics. PET-MAD's energies favour large dipoles more than r²SCAN's do, so it probably exaggerates differences between layers. The slab's free faces can set its gap. The melt's height is fixed by an assumed volume for each oxide, which the added thickness mostly repeats.", "note": "This is one small glass. Its step scatters from glass to glass by 0.6 to 1.2 V, depending on the layer, so only the mean of many is a prediction. A state's shares are as the DFT code divides it among the atoms, and another division would give other shares.", "zero_of_the_shifts": "The blank only adds HfO₂ to HfO₂, which should shift nothing, yet its vacuum step lies 0.26 ± 0.05 V from that of the stack with no layer, for an unknown cause. So the zero of these shifts is unsure by about that much, and those from the blank were mostly more negative than the measured ones. This layer's mean shift is negative from the blank and positive from the stack with no layer, so the calculation doesn't show which way it moves a threshold.", "threshold_shift_of_all_cells_V": {"mean": -0.247, "standard_error": 0.063, "cells": 122, "mean_from_the_stack_with_no_layer": 0.011}, "r2SCAN": {"vacuum_step_hafnia_less_silica_eV": -1.876, "slab_gap_eV": 3.409, "highest_filled_state_shares": {"Si": 0.0, "O": 0.95, "Hf": 0.05, "Nb": 0.0, "B": 0.0}, "lowest_empty_state_shares": {"Si": 0.0, "O": 0.29, "Hf": 0.03, "Nb": 0.67, "B": 0.01}, "threshold_shift_V": 1.024, "largest_force_left_eV_per_angstrom": 0.115, "dopants": {"B": {"effective_coordination_number": 2.96, "oxygen_bond_angstrom": 1.371, "share_of_its_oxygens_on_Si": 0.0, "share_of_its_oxygens_on_Hf": 0.67}, "Nb": {"effective_coordination_number": 4.47, "oxygen_bond_angstrom": 1.908, "share_of_its_oxygens_on_Si": 0.0, "share_of_its_oxygens_on_Hf": 0.79}}, "Si_O_Si_bridges": 47, "oxygens_on_one_Si": 2, "O_O_bonds": 0}, "structure_from_the_learned_potentials": {"cell_angstrom": [10.5, 10.5, 30.0], "elements": "Si O Si O O O O O O Si O O O O Si Si O Si O Si O O O O Si O Si Si O O Si O O Si Si Si O O O Si O Si O O O Si Si Si Si O O O O O O O O O O O Si Si O O Si O O Si O O O O O O O Hf Hf O O Hf O O O Hf O O Hf O Hf O O Hf O Hf O O Hf Hf O O Hf O O Hf O O O O Hf Hf Hf O O O O O Hf O Hf O O O O O O O O Hf Hf O O O Hf Hf Hf O O O O O O Hf Hf O O O O O Nb O Nb O B O O O O Nb Nb Nb O B O O O O O O Nb O", "tags": "00010100001101010001111001111001111101100101001000011001000111011110001111212111112121212121211111221211212122221112212222211211122122121222122211111111111111111111111111", "positions_angstrom": [[9.522, 5.212, 6.648], [1.116, 10.161, 7.858], [8.882, 2.516, 6.641], [1.589, 10.061, 11.858], [2.77, 6.05, 5.815], [6.441, 1.907, 13.435], [8.828, 3.955, 5.864], [6.67, 3.954, 9.214], [2.35, 8.626, 5.933], [1.227, 9.735, 6.268], [0.308, 7.91, 12.671], [9.7, 5.58, 12.631], [7.623, 1.512, 6.374], [4.442, 8.377, 10.188], [9.323, 7.994, 6.587], [3.369, 4.465, 9.385], [2.025, 3.406, 5.553], [4.542, 7.228, 9.098], [2.175, 1.933, 7.603], [2.838, 0.452, 11.322], [8.162, 0.995, 11.006], [0.792, 1.846, 9.776], [2.578, 1.995, 11.721], [5.944, 7.46, 8.28], [6.15, 8.318, 6.9], [4.154, 10.219, 11.947], [9.506, 7.089, 12.171], [10.261, 8.122, 9.625], [2.874, 0.35, 9.69], [8.635, 5.38, 8.015], [1.447, 2.0, 6.146], [7.334, 9.038, 10.548], [5.878, 1.943, 11.06], [7.047, 8.713, 12.131], [9.427, 4.112, 12.0], [1.426, 2.846, 10.928], [1.71, 0.561, 5.425], [4.242, 3.152, 9.613], [5.63, 7.977, 12.43], [3.375, 7.465, 6.383], [9.518, 6.581, 5.805], [6.87, 1.153, 12.075], [7.717, 8.217, 6.48], [4.252, 5.779, 9.766], [3.365, 7.484, 8.009], [2.111, 4.739, 6.529], [1.52, 8.45, 11.767], [8.258, 4.146, 8.99], [6.875, 0.624, 7.54], [3.033, 4.495, 7.824], [9.944, 7.774, 8.093], [6.883, 10.175, 12.762], [0.299, 3.27, 11.973], [5.924, 9.937, 6.992], [8.842, 2.826, 8.239], [9.832, 9.64, 10.026], [4.935, 7.755, 5.928], [0.576, 4.932, 7.027], [10.242, 9.147, 5.899], [1.281, 7.994, 10.2], [8.331, 10.224, 9.991], [5.751, 2.662, 9.628], [5.98, 1.523, 8.532], [9.391, 7.109, 10.551], [4.297, 8.591, 11.77], [8.894, 4.253, 10.472], [8.181, 7.78, 12.792], [1.67, 0.915, 8.756], [10.326, 1.927, 6.269], [8.086, 10.448, 8.385], [2.043, 4.218, 10.286], [2.946, 7.865, 12.286], [8.46, 8.904, 20.656], [1.012, 10.204, 16.706], [1.432, 4.68, 24.57], [1.598, 9.818, 18.564], [8.437, 6.125, 23.04], [10.091, 1.171, 18.893], [8.692, 10.157, 16.949], [10.19, 7.711, 20.402], [10.107, 9.087, 18.776], [8.341, 1.089, 20.903], [6.68, 2.29, 22.564], [10.409, 2.513, 20.277], [1.425, 2.237, 24.507], [3.37, 5.839, 19.077], [3.18, 3.533, 24.146], [1.776, 3.217, 19.425], [6.682, 3.54, 24.151], [6.907, 9.021, 18.734], [4.935, 9.931, 24.567], [3.271, 2.094, 20.445], [10.178, 7.532, 22.549], [2.996, 7.443, 20.34], [8.623, 3.578, 20.592], [8.438, 6.346, 20.9], [6.749, 7.751, 20.462], [9.104, 8.124, 17.117], [6.685, 10.26, 22.753], [8.437, 9.937, 24.564], [6.713, 2.398, 20.49], [3.185, 5.004, 22.755], [3.566, 1.809, 16.424], [8.351, 5.065, 19.232], [10.181, 10.259, 22.743], [5.016, 1.131, 20.905], [3.179, 2.282, 22.559], [0.111, 5.226, 15.558], [4.935, 0.874, 23.044], [10.184, 8.786, 24.133], [1.432, 0.871, 23.032], [10.173, 2.286, 22.553], [1.433, 1.284, 21.007], [6.671, 3.88, 19.07], [6.614, 6.317, 19.059], [8.433, 2.244, 24.516], [4.935, 6.122, 23.043], [6.818, 1.239, 18.792], [3.186, 8.785, 24.137], [6.695, 7.538, 22.558], [3.188, 7.531, 22.554], [3.186, 10.256, 22.746], [4.929, 4.683, 24.575], [5.046, 10.078, 17.665], [1.328, 6.388, 20.869], [1.434, 7.489, 24.502], [1.512, 8.874, 20.432], [3.235, 6.471, 17.028], [8.46, 10.465, 19.214], [8.444, 7.494, 24.515], [6.684, 5.01, 22.761], [7.428, 7.444, 16.374], [8.432, 0.878, 23.038], [1.434, 6.117, 23.036], [7.265, 3.14, 14.606], [4.927, 2.24, 24.52], [2.595, 8.067, 18.218], [4.94, 7.49, 24.513], [8.434, 4.688, 24.571], [10.183, 5.004, 22.75], [4.959, 6.426, 20.929], [6.69, 8.787, 24.143], [10.18, 3.534, 24.142], [1.435, 9.931, 24.557], [8.904, 2.536, 15.757], [10.012, 3.982, 18.521], [4.87, 8.692, 19.715], [6.414, 4.959, 14.69], [10.069, 0.734, 16.049], [4.3, 2.9, 18.6], [5.079, 4.99, 19.453], [1.94, 6.74, 15.584], [0.624, 6.541, 15.559], [6.25, 2.187, 16.214], [10.233, 7.554, 15.682], [8.108, 4.847, 16.952], [2.505, 4.512, 16.958], [2.381, 2.816, 17.532], [9.762, 3.996, 16.657], [5.175, 1.502, 17.458], [0.726, 2.447, 16.619], [5.537, 9.299, 18.665], [4.712, 7.161, 15.837], [4.84, 3.734, 20.832], [8.441, 3.446, 13.055], [5.046, 5.188, 17.363], [10.03, 0.325, 14.398], [9.503, 6.73, 18.607], [6.19, 6.088, 16.136], [2.81, 0.867, 18.807]]}, "structure_after_r2SCAN": {"cell_angstrom": [10.5, 10.5, 30.0], "elements": "Si O Si O O O O O O Si O O O O Si Si O Si O Si O O O O Si O Si Si O O Si O O Si Si Si O O O Si O Si O O O Si Si Si Si O O O O O O O O O O O Si Si O O Si O O Si O O O O O O O Hf Hf O O Hf O O O Hf O O Hf O Hf O O Hf O Hf O O Hf Hf O O Hf O O Hf O O O O Hf Hf Hf O O O O O Hf O Hf O O O O O O O O Hf Hf O O O Hf Hf Hf O O O O O O Hf Hf O O O O O Nb O Nb O B O O O O Nb Nb Nb O B O O O O O O Nb O", "tags": "00010100001101010001111001111001111101100101001000011001000111011110001111212111112121212121211111221211212122221112212222211211122122121222122211111111111111111111111111", "positions_angstrom": [[9.522, 5.212, 6.648], [1.116, 10.161, 7.858], [8.882, 2.516, 6.641], [1.584, 10.038, 11.876], [2.77, 6.05, 5.815], [6.496, 1.969, 13.523], [8.828, 3.955, 5.864], [6.67, 3.954, 9.214], [2.35, 8.626, 5.933], [1.227, 9.735, 6.268], [0.338, 7.855, 12.692], [9.594, 5.582, 12.662], [7.623, 1.512, 6.374], [4.451, 8.37, 10.197], [9.323, 7.994, 6.587], [3.394, 4.46, 9.374], [2.025, 3.406, 5.553], [4.542, 7.228, 9.098], [2.175, 1.933, 7.603], [2.823, 0.442, 11.333], [8.184, 1.025, 11.015], [0.802, 1.86, 9.781], [2.575, 1.986, 11.732], [5.944, 7.46, 8.28], [6.15, 8.318, 6.9], [4.15, 10.225, 11.946], [9.494, 7.102, 12.185], [10.254, 8.128, 9.627], [2.86, 0.341, 9.701], [8.635, 5.38, 8.015], [1.447, 2.0, 6.146], [7.332, 9.081, 10.565], [5.922, 2.007, 11.104], [7.061, 8.78, 12.149], [9.462, 4.129, 11.952], [1.456, 2.86, 10.922], [1.71, 0.561, 5.425], [4.252, 3.138, 9.608], [5.652, 8.032, 12.45], [3.375, 7.465, 6.383], [9.518, 6.581, 5.805], [6.92, 1.234, 12.129], [7.717, 8.217, 6.48], [4.272, 5.774, 9.762], [3.365, 7.484, 8.009], [2.111, 4.739, 6.529], [1.532, 8.426, 11.774], [8.258, 4.146, 8.99], [6.875, 0.624, 7.54], [3.033, 4.495, 7.824], [9.944, 7.774, 8.093], [6.921, 10.239, 12.795], [0.364, 3.351, 11.975], [5.924, 9.937, 6.992], [8.842, 2.826, 8.239], [9.833, 9.649, 10.031], [4.935, 7.755, 5.928], [0.576, 4.932, 7.027], [10.242, 9.147, 5.899], [1.272, 7.983, 10.21], [8.337, 10.253, 9.997], [5.764, 2.659, 9.638], [5.98, 1.523, 8.532], [9.386, 7.124, 10.568], [4.309, 8.602, 11.775], [8.949, 4.284, 10.434], [8.205, 7.853, 12.812], [1.67, 0.915, 8.756], [10.326, 1.927, 6.269], [8.086, 10.448, 8.385], [2.075, 4.225, 10.282], [2.966, 7.856, 12.288], [8.747, 9.52, 20.726], [1.353, 10.902, 16.766], [1.714, 5.288, 24.634], [1.947, 10.322, 18.559], [8.719, 6.733, 23.104], [10.283, 1.848, 18.893], [8.962, 10.772, 17.012], [10.478, 8.338, 20.454], [10.414, 9.711, 18.829], [8.639, 1.695, 20.964], [6.962, 2.897, 22.628], [10.682, 3.111, 20.313], [1.707, 2.844, 24.571], [3.657, 6.369, 19.09], [3.463, 4.14, 24.21], [2.052, 3.763, 19.41], [6.964, 4.147, 24.214], [7.315, 9.475, 18.676], [5.217, 10.539, 24.63], [3.549, 2.663, 20.484], [10.461, 8.14, 22.613], [3.287, 7.969, 20.376], [8.931, 4.18, 20.66], [8.742, 6.945, 20.981], [7.074, 8.32, 20.548], [9.14, 8.719, 17.236], [6.967, 10.867, 22.817], [8.72, 10.545, 24.628], [6.979, 2.953, 20.552], [3.467, 5.611, 22.818], [3.79, 2.292, 16.478], [8.631, 5.645, 19.307], [10.464, 10.866, 22.807], [5.284, 1.718, 20.982], [3.462, 2.89, 22.622], [0.26, 5.902, 15.642], [5.217, 1.482, 23.108], [10.467, 9.394, 24.196], [1.715, 1.478, 23.096], [10.456, 2.894, 22.617], [1.7, 1.887, 21.05], [6.961, 4.42, 19.152], [6.896, 6.856, 19.193], [8.715, 2.852, 24.58], [5.217, 6.73, 23.107], [7.024, 1.726, 18.904], [3.468, 9.392, 24.2], [6.977, 8.145, 22.622], [3.471, 8.139, 22.618], [3.469, 10.863, 22.81], [5.211, 5.291, 24.638], [5.389, 10.505, 17.651], [1.613, 6.971, 20.912], [1.716, 8.097, 24.566], [1.839, 9.439, 20.451], [3.551, 6.994, 17.018], [8.752, 11.072, 19.27], [8.727, 8.101, 24.579], [6.966, 5.618, 22.825], [7.611, 7.904, 16.272], [8.715, 1.486, 23.102], [1.716, 6.725, 23.1], [7.407, 3.303, 14.557], [5.21, 2.848, 24.584], [2.986, 8.62, 18.253], [5.222, 8.098, 24.577], [8.716, 5.295, 24.635], [10.466, 5.612, 22.814], [5.208, 6.998, 20.989], [6.972, 9.395, 24.206], [10.462, 4.141, 24.206], [1.718, 10.539, 24.621], [9.102, 3.115, 15.776], [10.29, 4.617, 18.529], [5.288, 9.258, 19.759], [6.747, 5.184, 14.687], [10.352, 1.341, 16.119], [4.569, 3.442, 18.628], [5.373, 5.553, 19.501], [2.112, 7.372, 15.764], [0.787, 7.21, 15.722], [6.468, 2.545, 16.292], [10.426, 8.238, 15.902], [8.31, 5.45, 17.069], [2.869, 5.042, 16.903], [2.64, 3.381, 17.534], [9.935, 4.603, 16.68], [5.362, 1.935, 17.542], [0.948, 3.103, 16.64], [5.93, 9.776, 18.658], [4.94, 7.458, 15.637], [5.094, 4.308, 20.878], [8.467, 3.345, 12.907], [5.412, 5.766, 17.418], [10.299, 0.923, 14.473], [9.706, 7.373, 18.7], [6.47, 6.474, 16.013], [3.18, 1.361, 18.877]]}, "run_times": ["melt and quench of 2 cells with the learned potential PET-MAD, 64 runs (170 atoms): 2,084 to 5,626 s each on 4 vCPUs (AMD EPYC, Intel Xeon).", "r²SCAN relaxation, 126 runs (170 atoms): 123 to 1,141 s each on 16 vCPUs (AMD EPYC, Intel Xeon).", "HSE06 single point, 4 runs (170 atoms): 560 to 1,243 s each on 16 vCPUs (Intel Xeon)."]}